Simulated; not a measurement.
{"formula": "PbO", "space_group": "Pbcm", "property": "Seebeck coefficient against doping and temperature", "of": {"carriers": "electrons"}, "method": {"name": "Boltzmann equation at a constant relaxation time, on HSE06's bands with spin–orbit coupling, as our own script fitted them to its levels and r²SCAN's", "program": "The DFT code and BoltzTraP2 26.3.1"}, "notes": ["BoltzTraP2 interpolated the bands from 416 k-points that symmetry leaves distinct, and misses further points near the edges by about 2 meV.", "Each mass is that of one parabolic band with as many electrons and the same conductivity or Seebeck coefficient.", "The values without an axis are for grains of all orientations side by side.", "While one sign of carrier conducts, the coefficient depends on how the relaxation time changes with energy, and not on its length. The second set of values has scattering in proportion to the density of states, which in doped crystals missed measurements by more, nearly always falling short, and sometimes had the wrong sign.", "The highest power factor is sought among the dopings of 10¹⁷ to 10²¹ per cm³ that give the coefficient the carriers' own sign, and leave the Fermi level within 0.5 eV of the gap.", "Doping only moves the Fermi level in the static crystal's bands, which is crude at 10²¹ per cm³. Phonon drag and polarons are left out, and whether the crystal can be so doped or so heated isn't calculated.", "The remaining notes are on the crystal's structure and ground state.", "The gap in r²SCAN+rVV10 is typically 20 to 30% too narrow, by our tests.", "With spin–orbit coupling a gap in r²SCAN+rVV10 is usually too narrow, so it needn't be nearer the real one than the gap without."], "caution": "Some of these results are doubtful; see the notes after them.", "values": {"net_doping_per_cm3": [1e+18, 1e+19, 1e+20, 1e+21], "seebeck_coefficient_microvolt_per_K": {"300 K": [-484, -289, -118, -25], "600 K": [-576, -379, -191, -52], "900 K": [-629, -431, -238, -81]}, "seebeck_coefficient_with_scattering_by_density_of_states_microvolt_per_K": {"300 K": [-437, -244, -85, -5], "600 K": [-527, -331, -148, -14], "900 K": [-577, -379, -188, -28]}, "seebeck_coefficient_by_axis_microvolt_per_K": {"a": {"300 K": [-486, -290, -117, -30], "600 K": [-576, -378, -190, -63], "900 K": [-632, -434, -242, -97]}, "b": {"300 K": [-477, -283, -120, -28], "600 K": [-577, -380, -194, -57], "900 K": [-632, -434, -242, -86]}, "c": {"300 K": [-486, -291, -118, -19], "600 K": [-576, -379, -190, -42], "900 K": [-625, -427, -234, -67]}}, "conductivity_over_relaxation_time_1e18_per_ohm_m_s": {"300 K": [0.072, 0.72, 7.0, 61], "600 K": [0.07, 0.7, 6.9, 59], "900 K": [0.067, 0.67, 6.6, 56]}, "conductivity_over_relaxation_time_by_axis_1e18_per_ohm_m_s": {"a": {"300 K": [0.061, 0.61, 6.0, 53], "600 K": [0.059, 0.59, 5.8, 52], "900 K": [0.057, 0.57, 5.7, 51]}, "b": {"300 K": [0.057, 0.56, 5.3, 50], "600 K": [0.054, 0.54, 5.3, 48], "900 K": [0.053, 0.53, 5.2, 46]}, "c": {"300 K": [0.098, 0.98, 9.6, 81], "600 K": [0.096, 0.96, 9.5, 77], "900 K": [0.092, 0.91, 9.0, 71]}}, "fermi_level_above_the_conduction_band_bottom_eV": {"300 K": [-0.08, -0.02, 0.07, 0.35], "600 K": [-0.22, -0.1, 0.04, 0.34], "900 K": [-0.38, -0.2, 0.0, 0.33]}, "conductivity_mass_in_electron_masses": {"300 K": [0.39, 0.39, 0.4, 0.46], "600 K": [0.4, 0.4, 0.41, 0.48], "900 K": [0.42, 0.42, 0.43, 0.5]}, "seebeck_mass_in_electron_masses": {"300 K": [0.93, 0.93, 0.95, 0.82], "600 K": [0.95, 0.95, 0.96, 0.88], "900 K": [0.95, 0.95, 0.95, 0.95]}, "highest_power_factor_over_relaxation_time_1e10_W_per_m_K2_s": {"300 K": 9.7, "600 K": 27, "900 K": 46}, "doping_at_that_power_factor_per_cm3": {"300 K": 9e+19, "600 K": 2e+20, "900 K": 3e+20}, "seebeck_coefficient_at_that_power_factor_microvolt_per_K": {"300 K": -123, "600 K": -134, "900 K": -148}, "gap_of_these_bands_eV": 2.85}, "structure": {"cell": {"a": 5.93, "b": 5.509, "c": 4.706}, "sites": [["Pb", "4d", 0.2298, 0.0109, 0.25], ["O", "4d", 0.1329, 0.407, 0.25]], "relaxed_in": "r²SCAN+rVV10", "starting_structure": "a measured one from the Crystallography Open Database"}, "ground_state": {"method": "r²SCAN+rVV10", "program": "dft", "energy_above_hull_meV_per_atom": 0, "magnetic_order": "none"}, "notes_on_the_results": {"notes": ["The bands are r²SCAN's, corrected by a fit to HSE06's own levels at 49 k-points. Near the edges the fit misses a point that is left out of it by about 5 meV, on average.", "The bands have a gap of 2.85 eV, against a gap of 2.36 eV in r²SCAN with spin–orbit coupling.", "Within 0.3 eV of their bottom, the conduction bands have minima at a point near k = (0.5, 0.43, 0.36) (4 valleys). Here k is in the reciprocal axes of the conventional cell. Valleys with a barrier of under 15 meV between them count as one."], "on_the_method": {"known_error": "In our only tests with gaps over 1 eV in r²SCAN, on three oxides and TiCoSb, whose gaps reach 2.2 eV, it fell short of all 14 measured coefficients, typically by a third."}}, "run_times": {"this_property": ["r²SCAN single point, 2 runs (8 atoms): 4 s (240 k-points) and 5 s (72 k-points) on 4 vCPUs (AMD EPYC 9R45).", "r²SCAN single point with band energies, 4 runs (8 atoms, 72 k-points): from 4 s (bands at 15 k-points) to 12 s (bands at 49 k-points) on 4 vCPUs, summing to 29 s.", "r²SCAN+SOC single point with band energies, 7 runs (8 atoms, 72 k-points): from 5 s (bands at 14 k-points) to 15 s (bands at 122 k-points) on 16 vCPUs (AMD EPYC), summing to 72 s.", "r²SCAN+SOC single point with band energies (8 atoms, 72 k-points, bands at 12 k-points): 14 s on 4 vCPUs (AMD EPYC).", "Gaussian-process model of a hybrid's correction to the bands, 3 runs: 1 to 2 s each on 4 vCPUs (AMD EPYC), summing to 5 s.", "HSE06+SOC single point with band energies, 2 runs (8 atoms, 36 k-points, light settings): 64 s (bands at 21 k-points) and 81 s (bands at 16 k-points) on 16 vCPUs.", "BoltzTraP2, band interpolation and Boltzmann transport (8 atoms, 8 bands, 416 irreducible k-points): 16 s on 4 vCPUs (AMD EPYC).", "BoltzTraP2, band interpolation and search for valleys (8 atoms, 8 bands, 416 irreducible k-points): 12 s on 4 vCPUs (AMD EPYC).", "Together these used 64 vCPU-minutes."]}}